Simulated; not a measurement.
{"formula": "Sc5SbSe4", "space_group": "Immm", "property": "orbital make-up of the electronic states", "method": {"name": "r²SCAN, with Löwdin's projections of the states", "program": "our DFT code", "known_error": "In our tests on 61 crystals, our DFT code and VASP agreed within 0.05 eV on a centre and 1 point on a share nine times in ten, but another choice of orbitals often changes a share by 10 to 60% of itself, and typically moves a centre by 0.1 eV, or by 0.3 for an early metal's d and 0.7 for a metal's p."}, "notes": ["Our DFT code projects the states on free atoms' orbitals, made orthogonal by Löwdin's method, and our own script averages over energy, so counts and shares are approximate.", "A shell's centre is the mean energy of the middle 80% of its filled states, over all its element's atoms, and its marks are the means around their 10% and 90% points. Its count includes its share of the bonds, so a formally empty shell has one too.", "Energies are from the Fermi level, and states are counted down to −17 eV. A shell may have gaps between its marks, so its centre is a mean and needn't be a level. Weight in a distant band can pull a mark far out, and the centre too.", "Densities of states are of both spins, and are converged to about 5%, except beside narrow peaks and in dips. Those at the Fermi level are averaged over about 0.1 eV, so beside a steep edge they take in its tail.", "The rest of the states lies in shells that aren't named, such as most elements' outer s, or in no orbital, as between the atoms. Most metals' empty p shells aren't projected on, so their neighbours' counts and shares take in part of that weight.", "The d shell of Sc is wide enough to take in part of the neighbours' states, so its weight in the filled states and at the Fermi level can be too high.", "These states are calculated without spin–orbit coupling, which would split Sb 5p and Se 4p."], "structure": {"cell": {"a": 3.924, "b": 5.564, "c": 19.598}, "sites": [["Sc", "2a", 0, 0, 0], ["Sc", "4i", 0, 0, 0.1993], ["Sc", "4i", 0, 0, 0.3931], ["Sb", "2d", 0.5, 0, 0.5], ["Se", "4j", 0.5, 0, 0.101], ["Se", "4j", 0.5, 0, 0.2967]], "relaxed_in": "r²SCAN", "starting_structure": "a calculated one from the Alexandria database"}, "values": {"filled_shells": {"Sc 3d": {"electrons_per_atom": 1.9, "centre_eV": -3.17, "lower_mark_eV": null, "upper_mark_eV": -0.2}, "Sb 5s": {"electrons_per_atom": 1.6, "centre_eV": -10.36, "lower_mark_eV": -10.7, "upper_mark_eV": -8.7}, "Sb 5p": {"electrons_per_atom": 4.0, "centre_eV": -3.27, "lower_mark_eV": -5.6, "upper_mark_eV": -2.1}, "Se 4p": {"electrons_per_atom": 4.8, "centre_eV": -5.22, "lower_mark_eV": -6.5, "upper_mark_eV": -4.0}}, "states_at_the_fermi_level_per_eV_per_atom": 0.57, "mean_states_per_eV_per_atom_in_ranges_from_the_fermi_level": {"−1.5 to 0 eV": 0.27, "−0.3 to 0 eV": 0.49, "0 to 0.3 eV": 0.65, "0 to 1.5 eV": 1.36}, "shares_at_the_fermi_level_percent": {"Sc 3d": 87, "Se 4p": 5, "Sb 5p": 2, "the rest": 6}, "states_at_the_fermi_level_per_eV_per_atom_of_its_element": {"Sc 3d": 0.99, "Sb 5s": 0.006, "Sb 5p": 0.1, "Se 4p": 0.064}}, "ground_state": {"method": "r²SCAN", "program": "our DFT code", "energy_above_hull_meV_per_atom": 44, "magnetic_order": "none"}, "notes_on_the_results": {"notes": ["Part of Sc 3d lies far down, among the s bands, which pull its lower mark down to −8.5 eV, so that isn't given as a value.", "Within 1.5 eV of the Fermi level the density of states, per eV and atom and averaged over about 0.1 eV, is highest (2.61) at the upper end of that range. Within 1.5 eV of the Fermi level it is lowest (0.079) at the lower end of that range."]}, "run_times": {"this_property": ["Our DFT code, r²SCAN single point with density of states (10 atoms, 9×9×9 k-mesh, 17×17×17 k-mesh for the density of states): 53 s on 16 vCPUs (AMD EPYC)."]}}